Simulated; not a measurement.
{"formula": "Sc5SiTe4", "space_group": "I4/m", "property": "magnetic ground state among collinear orders", "method": {"name": "r²SCAN", "program": "dft", "known_error": "On metals with no moment on V to Ni or in an f shell in our tests, it told rightly whether a magnet has a net moment or is an antiferromagnet in 4 of 7, gave moments to 7 of 18 that have no magnetic order, and made weak magnets' moments several times too large. Its competing phases and elements may have used one too. Put on one zero, their energies agreed within 0.13 meV per atom in nine of ten, but about one magnetic run in fifty ended in another state."}, "notes": ["The moments are spins alone, and a site's is that within a sphere whose radius is about 0.4 of its atom's shortest bond.", "A label such as Sc2 counts that element's sites, in the structure's order.", "The values with spin–orbit coupling rest on a further run, with no atom moved and the spins started along c. All the others leave it out."], "caution": "Some of these results are doubtful; see the notes after them.", "structure": {"cell": {"a": 9.244, "c": 5.775}, "sites": [["Sc", "2a", 0, 0, 0], ["Sc", "8h", 0.2337, 0.408, 0], ["Si", "2b", 0, 0, 0.5], ["Te", "8h", 0.0932, 0.6948, 0]], "relaxed_in": "r²SCAN", "starting_structure": "a calculated one from the Alexandria database"}, "values": {"magnetic_order": "ferromagnetic", "kind_of_order_is_decided_in_this_method": false, "net_moment_μB_per_formula_unit": 0.72, "magnetisation_T": 0.034, "site_moments_μB": {"Sc2": 0.11}, "spin_polarisation_at_fermi_level_percent": -7, "with_spin_orbit": {"net_spin_moment_μB_per_formula_unit": 0.87}, "without_it_on_the_same_k_points": {"net_spin_moment_μB_per_formula_unit": 0.87}, "list_of_orders": [{"order": "parallel spins", "energy_meV_per_magnetic_atom": -4.8}, {"order": "no moments", "energy_meV_per_magnetic_atom": 0}]}, "ground_state": {"method": "r²SCAN", "program": "dft", "energy_above_hull_meV_per_atom": 23}, "notes_on_the_results": {"notes": ["By their coarse meshes of k-points, the list's energies can be several meV off.", "The polarisation is averaged over about 0.1 eV, and is negative since it favours the minority spin.", "The magnetic order is undecided, since the lowest states are too close to rank with confidence. One of them has no moments, and the values are for another. The pairs that Te bridges at over 140° are Sc–Te–Sc at 5.77 Å (166°) and 6.15 Å (175°). DFT often gives a metal weak moments that the real one lacks, so this one's may not be real.", "This is the lowest state found from nine collinear starts. The list's distances and energies, per magnetic atom, are from rougher runs with fewer k-points, on the structure relaxed from parallel spins. With the full k-points, and relaxed only where that promised a gain, the best other state lies 3.6 meV per magnetic atom higher. The atoms that count as magnetic here are 4/5 of the Sc."]}}